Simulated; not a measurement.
{"material": "amorphous Sb₂S₃", "nominal_atomic_percent": {"S": 60.0, "Sb": 40.0}, "how_its_cells_were_made": "A learned potential (a NEP) cooled 6 melts of about 100 atoms (starting temperature 1200 K) at 0.7 K/ps, under 0.3 GPa, and another, PET-MAD, annealed them. VASP, in r²SCAN+rVV10 without spin, then relaxed each glass's atoms and volume at 0 K. The melts were cooled under a load, which was chosen to bring six trial glasses near their measured densities. So fast a quench leaves more disorder than a real glass has, and the composition may really crystallise or unmix.", "cell": "Number 3 of 6. One cell's values scatter about the glass's.", "atoms_in_the_cell": {"S": 60, "Sb": 40}, "structure": {"method": "A learned potential's quench, last relaxed in r²SCAN+rVV10 by our DFT code.", "cubic_cell_side_angstrom": 14.133, "positions_angstrom": {"S": [[9.8, 11.47, 6.41], [3.43, 4.61, 2.68], [8.06, 5.62, 3.69], [2.33, 12.4, 13.39], [1.57, 13.3, 2.69], [10.73, 6.07, 6.2], [12.41, 4.55, 13.78], [7.37, 8.52, 1.79], [6.69, 13.14, 2.54], [6.65, 8.28, 10.47], [12.37, 9.43, 5.78], [0.25, 2.82, 2.48], [2.73, 2.84, 6.0], [7.34, 1.06, 13.9], [12.45, 1.02, 13.72], [7.7, 4.19, 6.58], [12.7, 8.62, 0.43], [0.7, 9.43, 8.5], [1.83, 9.46, 1.53], [12.45, 13.44, 5.2], [12.76, 7.16, 10.87], [12.13, 0.2, 10.21], [12.64, 11.2, 2.52], [9.65, 8.52, 12.75], [9.54, 11.5, 10.11], [9.42, 5.39, 9.52], [4.42, 13.68, 5.33], [3.85, 0.55, 8.72], [10.23, 8.57, 8.52], [3.99, 9.04, 13.02], [13.38, 4.34, 5.66], [5.65, 11.64, 11.24], [10.16, 13.69, 1.68], [6.93, 6.3, 13.49], [4.49, 10.27, 4.12], [1.33, 1.05, 11.35], [11.71, 11.73, 12.95], [5.2, 7.68, 7.01], [8.26, 11.72, 13.47], [10.81, 2.59, 7.55], [4.82, 2.62, 11.53], [1.18, 11.13, 5.17], [0.23, 2.68, 8.46], [0.86, 9.56, 11.96], [1.48, 7.52, 5.28], [2.05, 6.19, 8.45], [8.2, 0.54, 5.3], [4.95, 4.37, 8.52], [4.0, 1.11, 0.77], [5.72, 2.67, 4.04], [10.06, 2.67, 11.5], [3.83, 6.08, 11.59], [1.85, 3.74, 13.51], [2.28, 11.92, 10.05], [9.23, 3.57, 0.8], [11.59, 5.31, 3.0], [7.67, 9.0, 5.29], [7.15, 13.38, 8.26], [4.64, 10.96, 7.67], [10.58, 8.35, 3.31]], "Sb": [[3.74, 5.69, 6.74], [1.25, 4.81, 1.57], [6.26, 13.01, 0.17], [3.32, 2.3, 3.6], [3.2, 4.06, 10.23], [3.68, 10.8, 0.6], [4.26, 3.4, 13.84], [12.21, 4.58, 7.82], [5.86, 11.66, 5.63], [1.66, 0.37, 0.53], [9.39, 13.73, 7.26], [12.51, 2.24, 11.61], [9.61, 6.5, 1.98], [10.32, 13.81, 13.35], [8.74, 6.78, 7.58], [6.23, 5.9, 11.15], [7.69, 12.94, 10.67], [13.18, 13.57, 2.87], [0.38, 2.19, 6.04], [8.54, 10.3, 8.2], [11.74, 3.19, 1.66], [8.16, 0.99, 2.11], [0.02, 9.25, 4.05], [14.06, 10.73, 0.43], [2.9, 12.66, 7.68], [5.5, 8.07, 4.59], [9.64, 4.19, 4.88], [4.44, 9.56, 10.59], [3.49, 13.86, 11.04], [8.69, 3.22, 8.65], [13.12, 9.54, 10.28], [10.36, 10.22, 0.19], [10.02, 4.72, 12.95], [0.16, 7.33, 7.27], [7.24, 8.78, 13.29], [0.04, 7.43, 12.88], [5.98, 1.39, 6.13], [13.37, 11.52, 6.6], [0.26, 0.3, 9.31], [8.75, 9.96, 3.22]]}}, "density": {"method": "The volume that VASP's r²SCAN+rVV10 gave after the learned potential's quench.", "known_error": "It was about 4% under the measured density in 32 chalcogenide glasses and films.", "g_per_cm3": 4.0}, "thermal_conductivity": {"method": "Calculated by the harmonic theory of Allen and Feldman, in r²SCAN+rVV10 without spin, by our plane-wave PAW DFT code. That relaxed the cell's atoms again at its volume, to 0.003 eV/Å, and found its force constants by perturbation theory, at 300 eV and Γ. They were interpolated to 4×4×4 wavevectors, with the long-ranged forces of the Born charges. A mode's diffusivity sums its couplings to the others by the heat flux, and we gave that sum's delta function a Gaussian's standard deviation of 0.47 meV, which is four spacings of the lower half of the modes. The modes have Bose–Einstein statistics, and the structure is frozen at every temperature. Anharmonicity, the long free paths of sound waves, any electrons' heat and a film's interfaces are left out.", "known_error": "It usually reads low, and it failed its check on changes. For about 35 chalcogenide glasses and films at room temperature, it gave a median of about 0.75 of the measured value, and 0.6 to 1.15 for eight in ten. Most bulk selenides read about 0.7, as did Ge₂Sb₂Te₅, the best-measured film, while one laboratory's films and two Te-rich glasses mostly read high. It followed the changes among bulk Ge–Ga–Se glasses, but among like tellurides it did worse than assuming none. Other temperatures are unchecked, and many such glasses soften or crystallise below 600 K.", "at_300_k_w_per_m_k": 0.213, "along_x_y_and_z_at_300_k_w_per_m_k": [0.196, 0.209, 0.234], "by_temperature_w_per_m_k": {"100 K": 0.164, "150 K": 0.188, "200 K": 0.202, "250 K": 0.209, "300 K": 0.213, "400 K": 0.218, "500 K": 0.22, "600 K": 0.222}}, "dielectric_response": {"method": "Perturbation theory in r²SCAN+rVV10 by our DFT code, on one shifted k-point, with the ions' part from the harmonic modes at Γ. One soft mode can dominate that part in a cell.", "known_error": "These weren't checked against measurements, and defect levels in a quenched cell's gap can inflate them. In 99 chalcogenide cells the electronic constant was a median 6% above that of a method in VASP, and the static one 9%.", "electronic_dielectric_constant": 7.42, "static_dielectric_constant": 21.2, "mean_born_charges_e": {"S": -2.04, "Sb": 3.05}}, "run_times": ["r²SCAN+rVV10 relaxation, perturbation theory with a field and Allen–Feldman sums in our DFT code (100 atoms): 669 s on 16 vCPUs (AMD EPYC)."]}